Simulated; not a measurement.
{"formula": "ZnSnBi2", "space_group": "I-42d", "property": "band gap", "method": {"name": "HSE06, without phonons or spin–orbit coupling, but for the values that name the coupling", "program": "dft", "known_error": "In our tests HSE06 closed several narrow gaps, of up to 0.3 eV, and an optical one of 0.75 eV. A zero can also be false where the real crystal has a lower symmetry."}, "caution": "The crystal's structure or ground state is in some doubt; see the notes after the results.", "structure": {"cell": {"a": 6.465, "c": 13.042}, "sites": [["Zn", "4a", 0, 0, 0], ["Sn", "4b", 0, 0, 0.5], ["Bi", "8d", 0.2218, 0.25, 0.125]], "relaxed_in": "r²SCAN+rVV10", "starting_structure": "a calculated one from the Alexandria database"}, "values": {"band_gap_eV": 0.0, "band_gap_with_spin_orbit_eV": 0.0}, "ground_state": {"method": "r²SCAN+rVV10", "program": "dft", "energy_above_hull_meV_per_atom": 76, "band_gap_eV": 0.0, "band_gap_with_spin_orbit_eV": 0.0, "magnetic_order": "none"}, "notes_on_the_results": {"notes": ["The bands touch, cross or nearly do, so any gap is under 0.05 eV.", "The band edges aren't followed once the gap has closed, so how far the bands overlap or have crossed is unknown.", "When HSE06 is made self-consistent with spin–orbit coupling, any gap is still under 0.05 eV.", "The remaining notes are on the crystal's structure and ground state.", "The ground state's bands, in r²SCAN+rVV10, touch or overlap only slightly, and that functional can close a real gap.", "Spin–orbit coupling takes the ground state's density of states at the Fermi level from 0.05 to 0.12 per eV per atom."]}, "run_times": {"this_property": ["HSE06 single point with band energies (8 atoms, 75 k-points, bands at 2 k-points): 83 s on 16 vCPUs (AMD EPYC).", "HSE06+SOC single point with band energies (8 atoms, 75 k-points, bands at 1 k-point): 5.5 min on 32 vCPUs (AMD EPYC).", "Together these used 3.3 vCPU-hours."]}}